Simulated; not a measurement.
{"material": "amorphous SiO₂/largely crystalline HfO₂ with an oxide layer of 50% Ba and 50% Ca", "family": "dipole layers between amorphous silica and largely crystalline hafnia", "design": {"dopant": "Ca", "codopant": "Ba", "share": 50}, "added_cations_1e14_per_cm2": {"Ba": 3.63, "Ca": 3.63}, "method": "Learned potentials made this structure. NEP89 quenched the two films, and PET-MAD relaxed them, and then, with every mass set to 25 u, melted the middle of the stack at 5000 K, held it at 3200 K for 4.5 ps, cooled it to 1400 K in 9 ps and then to 100 K, and relaxed it. r²SCAN at 500 eV (PAW, Γ point, dipole correction) then relaxed it for up to 12 steps, towards 0.12 eV/Å. Atoms tagged 0 stayed where the potentials put them, and those tagged 2 moved as one body. The undoped stacks' and crystalline oxides' values were calculated beforehand in the DFT code, with the same PAW files. A threshold shift is the vacuum step of a blank, which is the same stack with a layer of HfO₂, less this stack's.", "check_against_measurements": "This method missed its check: for six elements, differences between mean shifts were 0.32 V off, where 0.25 was allowed and predicting no change gives 0.44. That supports a large change's direction, and not its size. The other quantities are unchecked. No measured shift was compared for Ba. No measured shift was compared for Ca.", "limits": "There is no silicon channel, gate metal or fixed charge, and the layer was put at the interface by hand. The potentials have no explicit long-range electrostatics. PET-MAD's energies favour large dipoles more than r²SCAN's do, so it probably exaggerates differences between layers. The slab's free faces can set its gap. The melt's height is fixed by an assumed volume for each oxide, which the added thickness mostly repeats.", "note": "This is one small glass. Its step scatters from glass to glass by 0.6 to 1.2 V, depending on the layer, so only the mean of many is a prediction. A state's shares are as the DFT code divides it among the atoms, and another division would give other shares.", "zero_of_the_shifts": "The blank only adds HfO₂ to HfO₂, which should shift nothing, yet its vacuum step lies 0.26 ± 0.05 V from that of the stack with no layer, for an unknown cause. So the zero of these shifts is unsure by about that much, and those from the blank were mostly more negative than the measured ones.", "threshold_shift_of_all_cells_V": {"mean": -1.093, "standard_error": 0.077, "cells": 128, "mean_from_the_stack_with_no_layer": -0.828}, "r2SCAN": {"vacuum_step_hafnia_less_silica_eV": -0.136, "slab_gap_eV": 3.954, "highest_filled_state_shares": {"Si": 0.0, "O": 0.96, "Hf": 0.03, "Ca": 0.0, "Ba": 0.0}, "lowest_empty_state_shares": {"Si": 0.11, "O": 0.55, "Hf": 0.3, "Ca": 0.01, "Ba": 0.03}, "threshold_shift_V": -1.73, "largest_force_left_eV_per_angstrom": 0.545, "dopants": {"Ba": {"effective_coordination_number": 4.71, "oxygen_bond_angstrom": 2.638, "share_of_its_oxygens_on_Si": 0.84, "share_of_its_oxygens_on_Hf": 0.37}, "Ca": {"effective_coordination_number": 5.35, "oxygen_bond_angstrom": 2.375, "share_of_its_oxygens_on_Si": 0.68, "share_of_its_oxygens_on_Hf": 0.58}}, "Si_O_Si_bridges": 40, "oxygens_on_one_Si": 16, "O_O_bonds": 0}, "structure_from_the_learned_potentials": {"cell_angstrom": [10.5, 10.5, 29.0], "elements": "Si O O O O Si O Si O O O O O O O O Si O O O O Si Si O Si Si Si Si O O O O O O O O O Si O O O Si Si O O O Si O Si Si Si Si O O Si O O O O O O O Si Si O O Si Si O Si O O O O O O O Hf O O O O O O Hf Hf Hf Hf Hf Hf Hf O O Hf Hf Hf Hf Hf Hf Hf Hf Hf Hf O O O O O Hf O O O Hf O O Hf O O O O O O O O O O O O O Hf O O Hf O O O O O Hf O O O O O O Ca Ba Ba Ba O O Ca Ca O O O Ca O O Ba", "tags": "0000011001100101111111111000100010000001101111100111010010010100111111102211121211121211122221211111122122122111212211122212221222112222111221121111111111111111", "positions_angstrom": [[9.438, 1.567, 7.303], [3.667, 6.087, 7.463], [10.252, 8.343, 5.683], [7.912, 2.169, 7.456], [0.241, 3.894, 8.584], [1.205, 9.356, 12.246], [6.284, 6.092, 11.904], [0.986, 3.529, 7.211], [6.335, 0.138, 7.218], [7.21, 7.13, 9.545], [4.958, 0.919, 13.536], [3.45, 8.221, 8.986], [4.907, 9.695, 5.326], [0.488, 2.235, 10.886], [9.073, 8.654, 8.182], [3.01, 5.837, 12.082], [1.622, 6.493, 11.67], [8.176, 2.214, 10.784], [1.209, 5.663, 10.289], [3.639, 9.763, 15.086], [2.516, 10.213, 12.731], [6.358, 5.977, 10.311], [9.546, 2.926, 11.442], [1.707, 8.085, 11.379], [10.328, 5.109, 9.6], [6.342, 1.71, 7.573], [2.511, 9.424, 8.396], [1.383, 8.343, 5.886], [9.366, 10.306, 15.819], [2.467, 2.821, 7.333], [5.47, 8.047, 7.266], [5.261, 2.635, 6.757], [9.493, 4.432, 10.811], [9.355, 0.16, 6.522], [1.267, 4.969, 6.537], [10.402, 2.577, 6.447], [9.43, 6.233, 8.923], [3.481, 10.419, 5.738], [10.253, 1.352, 8.697], [1.865, 0.02, 9.438], [4.967, 6.24, 9.501], [2.72, 5.62, 6.216], [7.95, 10.18, 16.524], [6.745, 4.387, 9.988], [6.016, 1.971, 9.175], [4.853, 8.805, 12.913], [5.29, 2.535, 13.331], [7.583, 8.795, 5.937], [6.082, 9.27, 6.402], [6.701, 2.817, 10.4], [3.982, 9.989, 13.543], [8.768, 7.647, 9.448], [2.229, 6.995, 5.452], [8.509, 6.304, 17.484], [9.071, 9.065, 6.593], [2.196, 9.582, 5.167], [0.231, 10.331, 11.341], [1.453, 8.596, 7.492], [3.56, 4.339, 5.55], [0.375, 8.744, 13.559], [3.37, 10.364, 7.378], [9.157, 8.26, 10.828], [4.518, 7.212, 8.275], [3.714, 2.834, 6.236], [1.256, 7.414, 17.579], [0.506, 6.238, 12.832], [9.503, 5.631, 16.354], [10.162, 7.231, 13.827], [3.914, 3.361, 13.579], [0.534, 0.787, 10.039], [5.659, 2.67, 11.679], [3.457, 1.497, 5.307], [0.363, 9.809, 21.806], [3.867, 2.035, 22.014], [8.76, 3.401, 20.077], [4.083, 8.1, 17.853], [5.578, 8.677, 20.137], [7.366, 0.563, 23.395], [5.213, 3.24, 19.849], [7.362, 9.809, 21.808], [9.396, 3.068, 12.994], [10.257, 5.73, 19.455], [2.698, 5.571, 19.085], [5.614, 6.97, 23.826], [8.224, 5.228, 19.303], [3.865, 0.561, 23.394], [7.509, 2.068, 19.008], [7.41, 9.573, 19.744], [3.002, 6.484, 17.326], [2.114, 8.4, 22.291], [9.115, 3.153, 22.31], [9.113, 4.527, 23.78], [2.116, 1.713, 23.83], [0.413, 7.739, 19.349], [5.615, 8.4, 22.29], [0.372, 0.714, 19.858], [3.07, 3.44, 15.641], [3.556, 2.071, 19.164], [6.363, 4.277, 16.134], [4.715, 5.169, 19.619], [3.782, 9.406, 19.471], [7.364, 5.82, 23.405], [3.864, 5.82, 23.404], [5.996, 5.95, 15.21], [9.114, 6.969, 23.826], [5.613, 9.774, 23.757], [0.279, 2.216, 18.588], [2.112, 4.527, 23.779], [5.616, 3.152, 22.311], [6.462, 6.044, 19.713], [2.87, 5.454, 15.624], [0.112, 4.614, 17.01], [0.364, 5.819, 23.404], [8.459, 4.684, 15.485], [3.862, 4.56, 21.825], [0.365, 0.563, 23.394], [7.556, 1.222, 17.105], [6.152, 0.732, 19.502], [2.433, 0.57, 20.007], [0.363, 4.561, 21.824], [5.614, 4.528, 23.779], [7.365, 4.562, 21.824], [2.176, 3.158, 20.242], [0.365, 2.038, 22.015], [9.117, 9.772, 23.759], [2.113, 6.969, 23.824], [2.714, 3.246, 17.759], [3.865, 7.283, 22.009], [0.363, 7.283, 22.007], [9.115, 8.399, 22.291], [10.3, 6.699, 15.371], [0.359, 9.682, 18.689], [2.116, 3.152, 22.31], [9.115, 1.712, 23.832], [7.364, 7.283, 22.008], [7.366, 2.038, 22.016], [8.767, 0.667, 19.792], [7.36, 3.892, 17.954], [0.999, 4.096, 18.845], [5.617, 1.712, 23.833], [2.116, 9.774, 23.759], [2.19, 8.287, 20.164], [9.038, 8.286, 20.178], [3.86, 9.808, 21.806], [7.741, 9.162, 17.816], [7.91, 5.018, 13.257], [9.78, 2.383, 15.474], [7.493, 9.157, 12.626], [3.108, 3.648, 10.966], [4.942, 5.366, 17.628], [6.771, 9.613, 15.557], [6.343, 7.523, 16.907], [4.627, 6.567, 13.461], [8.611, 7.166, 13.521], [1.768, 2.084, 15.344], [3.88, 0.386, 18.042], [5.144, 0.558, 16.164], [6.518, 3.193, 14.17], [4.909, 2.85, 16.224], [1.361, 9.923, 16.246]]}, "structure_after_r2SCAN": {"cell_angstrom": [10.5, 10.5, 29.0], "elements": "Si O O O O Si O Si O O O O O O O O Si O O O O Si Si O Si Si Si Si O O O O O O O O O Si O O O Si Si O O O Si O Si Si Si Si O O Si O O O O O O O Si Si O O Si Si O Si O O O O O O O Hf O O O O O O Hf Hf Hf Hf Hf Hf Hf O O Hf Hf Hf Hf Hf Hf Hf Hf Hf Hf O O O O O Hf O O O Hf O O Hf O O O O O O O O O O O O O Hf O O Hf O O O O O Hf O O O O O O Ca Ba Ba Ba O O Ca Ca O O O Ca O O Ba", "tags": "0000011001100101111111111000100010000001101111100111010010010100111111102211121211121211122221211111122122122111212211122212221222112222111221121111111111111111", "positions_angstrom": [[9.438, 1.567, 7.303], [3.667, 6.087, 7.463], [10.252, 8.343, 5.683], [7.912, 2.169, 7.456], [0.241, 3.894, 8.584], [1.255, 9.363, 12.129], [6.314, 5.951, 11.797], [0.986, 3.529, 7.211], [6.335, 0.138, 7.218], [7.244, 7.212, 9.557], [5.004, 0.987, 13.202], [3.45, 8.221, 8.986], [4.907, 9.695, 5.326], [0.558, 2.27, 10.841], [9.073, 8.654, 8.182], [3.123, 5.944, 11.894], [1.705, 6.545, 11.523], [8.322, 2.267, 10.57], [1.294, 5.714, 10.142], [3.984, 9.696, 14.781], [2.576, 10.21, 12.594], [6.443, 5.972, 10.219], [9.62, 2.953, 11.37], [1.733, 8.131, 11.202], [10.38, 5.136, 9.577], [6.342, 1.71, 7.573], [2.511, 9.424, 8.396], [1.383, 8.343, 5.886], [9.683, 10.381, 15.307], [2.467, 2.821, 7.333], [5.47, 8.047, 7.266], [5.261, 2.635, 6.757], [9.596, 4.492, 10.829], [9.355, 0.16, 6.522], [1.267, 4.969, 6.537], [10.402, 2.577, 6.447], [9.43, 6.233, 8.923], [3.481, 10.419, 5.738], [10.253, 1.352, 8.697], [1.878, 0.034, 9.415], [5.026, 6.219, 9.444], [2.72, 5.62, 6.216], [8.302, 10.226, 16.066], [6.885, 4.435, 9.742], [6.039, 1.986, 9.159], [4.998, 8.896, 12.464], [5.421, 2.584, 13.14], [7.583, 8.795, 5.937], [6.082, 9.27, 6.402], [6.856, 2.892, 10.253], [4.131, 10.005, 13.222], [8.819, 7.654, 9.444], [2.229, 6.995, 5.452], [8.582, 6.331, 17.313], [9.071, 9.065, 6.593], [2.196, 9.582, 5.167], [0.235, 10.368, 11.312], [1.453, 8.596, 7.492], [3.56, 4.339, 5.55], [0.499, 8.695, 13.434], [3.37, 10.364, 7.378], [9.289, 8.249, 10.794], [4.518, 7.212, 8.275], [3.714, 2.834, 6.236], [1.632, 7.435, 17.108], [0.61, 6.23, 12.685], [9.591, 5.625, 16.221], [10.244, 7.212, 13.682], [4.099, 3.498, 13.287], [0.568, 0.824, 10.026], [5.914, 2.828, 11.573], [3.457, 1.497, 5.307], [1.092, 9.869, 21.369], [4.596, 2.095, 21.577], [9.584, 3.457, 19.608], [4.495, 8.165, 17.481], [6.295, 8.698, 19.678], [8.095, 0.623, 22.958], [5.32, 3.175, 19.076], [8.091, 9.869, 21.37], [9.354, 3.026, 12.905], [10.54, 5.916, 19.207], [2.881, 6.012, 18.924], [6.343, 7.03, 23.388], [8.522, 5.245, 19.14], [4.594, 0.622, 22.956], [8.075, 2.017, 18.581], [8.119, 9.569, 19.304], [3.382, 6.551, 16.979], [2.843, 8.46, 21.853], [9.844, 3.214, 21.873], [9.842, 4.588, 23.342], [2.845, 1.773, 23.393], [1.154, 7.695, 19.008], [6.344, 8.46, 21.853], [1.088, 0.653, 19.49], [3.27, 3.728, 15.285], [3.695, 2.285, 18.314], [6.509, 4.326, 16.057], [4.822, 5.084, 19.317], [4.474, 9.612, 19.088], [8.093, 5.88, 22.968], [4.593, 5.88, 22.967], [6.277, 5.884, 14.895], [9.843, 7.029, 23.388], [6.342, 9.834, 23.32], [1.308, 2.19, 18.212], [2.841, 4.588, 23.342], [6.344, 3.212, 21.874], [6.631, 5.779, 19.592], [3.267, 5.787, 15.104], [0.162, 4.623, 16.915], [1.093, 5.879, 22.966], [8.59, 4.646, 15.352], [4.591, 4.62, 21.388], [1.094, 0.623, 22.956], [7.929, 1.26, 16.678], [6.808, 0.726, 19.201], [3.105, 0.762, 19.636], [1.092, 4.621, 21.386], [6.343, 4.588, 23.342], [8.094, 4.622, 21.387], [2.848, 3.504, 19.804], [1.094, 2.098, 21.578], [9.846, 9.832, 23.321], [2.842, 7.029, 23.386], [2.878, 4.084, 17.307], [4.594, 7.343, 21.571], [1.092, 7.343, 21.57], [9.844, 8.459, 21.853], [10.376, 6.665, 15.212], [1.094, 9.663, 18.31], [2.845, 3.212, 21.873], [9.844, 1.772, 23.395], [8.093, 7.343, 21.57], [8.095, 2.098, 21.579], [9.464, 0.721, 19.205], [7.674, 3.887, 17.802], [1.241, 4.266, 18.709], [6.346, 1.772, 23.395], [2.844, 9.835, 23.321], [2.898, 8.51, 19.788], [9.77, 8.423, 19.773], [4.589, 9.868, 21.368], [8.226, 9.197, 17.341], [7.918, 5.059, 13.217], [10.106, 2.46, 15.272], [7.68, 9.315, 12.514], [3.391, 3.85, 10.755], [5.263, 5.474, 17.3], [7.075, 9.676, 15.155], [6.63, 7.615, 16.588], [4.711, 6.693, 13.333], [8.691, 7.188, 13.363], [2.097, 2.243, 15.148], [4.426, 0.492, 17.597], [5.476, 0.708, 15.675], [6.564, 3.029, 14.17], [4.891, 2.93, 16.142], [1.674, 9.872, 15.859]]}, "run_times": ["melt and quench of 2 cells with the learned potential PET-MAD, 64 runs (160 atoms): 1,966 to 6,242 s each on 4 vCPUs (AMD EPYC, Intel Xeon).", "r²SCAN relaxation, 128 runs (160 atoms): 118 to 1,112 s each on 16 vCPUs (AMD EPYC, Intel Xeon).", "HSE06 single point, 4 runs (160 atoms): 519 to 1,405 s each on 16 vCPUs (AMD EPYC, Intel Xeon)."]}